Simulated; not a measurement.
{"formula": "RbSr4(BO3)3", "space_group": "Ama2", "property": "Seebeck coefficient against doping and temperature", "of": {"carriers": "holes"}, "method": {"name": "Boltzmann equation at a constant relaxation time, on HSE06's bands with spin–orbit coupling, as our own script fitted them to its levels and r²SCAN's", "program": "The DFT code and BoltzTraP2 26.3.1", "known_error": "In our only tests with gaps over 1 eV in r²SCAN, on three oxides and TiCoSb, whose gaps reach 2.2 eV, it fell short of all 14 measured coefficients, typically by a third. Our checks add no k-points between the lines that a note describes, so a value can occasionally be off by several times what they show, above all where many bands cross near an edge, as in a supercell."}, "notes": ["Each mass is that of one parabolic band with as many holes and the same conductivity or Seebeck coefficient.", "The values without an axis are for grains of all orientations side by side.", "While one sign of carrier conducts, the coefficient depends on how the relaxation time changes with energy, and not on its length. The second set of values has scattering in proportion to the density of states, which in doped crystals missed measurements by more, nearly always falling short, and sometimes had the wrong sign.", "The highest power factor is sought among the dopings of 10¹⁷ to 10²¹ per cm³ that give the coefficient the carriers' own sign, and leave the Fermi level within 0.5 eV of the gap.", "Doping only moves the Fermi level in the static crystal's bands, which is crude at 10²¹ per cm³. Phonon drag and polarons are left out, and whether the crystal can be so doped or so heated isn't calculated.", "The remaining notes are on the crystal's structure and ground state.", "The gap in r²SCAN is typically 20 to 30% too narrow, by our tests."], "caution": "Some of these results are doubtful; see the notes after them.", "values": {"net_doping_per_cm3": [1e+18, 1e+19, 1e+20, 1e+21], "seebeck_coefficient_microvolt_per_K": {"300 K": [718, 520, 322, 125], "600 K": [757, 559, 360, 156], "900 K": [775, 577, 378, 174]}, "seebeck_coefficient_with_scattering_by_density_of_states_microvolt_per_K": {"300 K": [682, 484, 287, 97], "600 K": [740, 542, 343, 142], "900 K": [766, 568, 369, 167]}, "seebeck_coefficient_by_axis_microvolt_per_K": {"a": {"300 K": [717, 519, 320, 119], "600 K": [749, 550, 351, 145], "900 K": [763, 564, 365, 158]}, "b": {"300 K": [740, 542, 347, 185], "600 K": [803, 604, 406, 205], "900 K": [810, 612, 413, 209]}, "c": {"300 K": [713, 515, 316, 119], "600 K": [756, 557, 358, 156], "900 K": [783, 585, 386, 185]}}, "conductivity_over_relaxation_time_1e18_per_ohm_m_s": {"300 K": [0.0031, 0.031, 0.3, 2.4], "600 K": [0.0017, 0.017, 0.17, 1.4], "900 K": [0.0011, 0.011, 0.11, 0.99]}, "conductivity_over_relaxation_time_by_axis_1e18_per_ohm_m_s": {"a": {"300 K": [0.0059, 0.058, 0.57, 4.6], "600 K": [0.0031, 0.031, 0.3, 2.5], "900 K": [0.002, 0.02, 0.2, 1.7]}, "b": {"300 K": [0.0008, 0.008, 0.078, 0.64], "600 K": [0.00061, 0.0061, 0.061, 0.58], "900 K": [0.0005, 0.005, 0.05, 0.47]}, "c": {"300 K": [0.0026, 0.026, 0.25, 2.0], "600 K": [0.0014, 0.014, 0.14, 1.1], "900 K": [0.00094, 0.0094, 0.093, 0.82]}}, "fermi_level_below_the_valence_band_top_eV": {"300 K": [-0.17, -0.11, -0.05, 0.02], "600 K": [-0.39, -0.27, -0.15, -0.02], "900 K": [-0.62, -0.44, -0.26, -0.07]}, "conductivity_mass_in_electron_masses": {"300 K": [9.2, 9.2, 9.4, 12], "600 K": [17, 17, 17, 20], "900 K": [25, 25, 25, 28]}, "seebeck_mass_in_electron_masses": {"300 K": [5.7, 5.7, 5.6, 4.7], "600 K": [3.9, 3.9, 3.8, 3.2], "900 K": [3.0, 3.0, 2.9, 2.5]}, "highest_power_factor_over_relaxation_time_1e10_W_per_m_K2_s": {"300 K": 4.6, "600 K": 3.8, "900 K": 3.1}, "doping_at_that_power_factor_per_cm3": {"300 K": 5e+20, "600 K": 6e+20, "900 K": 7e+20}, "seebeck_coefficient_at_that_power_factor_microvolt_per_K": {"300 K": 190, "600 K": 201, "900 K": 202}, "gap_of_these_bands_eV": 6.11}, "structure": {"cell": {"a": 11.034, "b": 12.09, "c": 6.912}, "sites": [["Rb", "4b", 0.25, 0.0832, -0.0013], ["Sr", "4a", 0, 0, 0.4664], ["Sr", "4b", 0.25, 0.353, 0.2449], ["Sr", "8c", 0.0297, 0.2855, 0.6132], ["B", "4a", 0, 0, 0.8976], ["B", "4b", 0.25, 0.1248, 0.4373], ["B", "4b", 0.25, 0.3297, 0.8254], ["O", "4a", 0, 0, 0.0962], ["O", "4b", 0.25, 0.0421, 0.5715], ["O", "4b", 0.25, 0.3505, 0.6303], ["O", "8c", 0.0254, 0.4031, 0.2977], ["O", "8c", 0.1416, 0.1677, 0.3619], ["O", "8c", 0.1416, 0.3143, 0.9259]], "relaxed_in": "r²SCAN", "starting_structure": "a calculated one from the Materials Cloud three-dimensional crystals database, as copied in the data set Massive Atomic Diversity"}, "ground_state": {"method": "r²SCAN", "program": "dft", "energy_above_hull_meV_per_atom": 0, "magnetic_order": "none"}, "notes_on_the_results": {"notes": ["The holes are so heavy that they may hop rather than move in bands, which the calculation assumes.", "The bands are r²SCAN's, corrected by a fit to HSE06's own levels at 36 k-points. Near the edges the fit misses a point that is left out of it by about 2 meV, on average.", "The bands have a gap of 6.11 eV, against a gap of 5.09 eV in r²SCAN with spin–orbit coupling.", "Within 0.3 eV of their top, the valence bands have maxima at the zone-boundary point k = (0, 1, 0) (one valley), at Γ (one valley, 0.01 eV lower) and at the zone-boundary point k = (0.5, 0, 0) (one valley, 0.07 eV lower). Here k is in the reciprocal axes of the conventional cell. Valleys with a barrier of under 15 meV between them count as one. Where two bands cross, the interpolation can make the crossing look like a valley.", "The sums count the calculated bands' states within 1.2 eV of the band edges, with BoltzTraP2's limit on the Fermi function's argument (fd._FD_XMAX) set to 60. For the second set, our script finds the mean squared velocity at each energy in bins of 0.005 meV, on up to eight randomly shifted k-meshes.", "BoltzTraP2 interpolated the bands from 212 k-points that symmetry leaves distinct, and misses further points near the edges by about 1 meV. The crystal's lattice planes lie up to 11.0 Å apart, so each k-point near a band edge was put on a line of 12 across the zone, at right angles to those planes. As a check, the sums were repeated with lines of half as many, and with a Fourier series that is smoother from one line to the next, each time with other random shifts. That changes the given tables of Seebeck coefficients and conductivities by 4% or less, with a coefficient's size taken as at least 86 μV/K and at most 500."]}, "run_times": {"this_property": ["r²SCAN+SOC single point with band energies, 5 runs (34 atoms, 24 k-points): from 28 s (bands at 13 k-points) to 2.0 min (bands at 59 k-points) on 16 vCPUs, summing to 5.3 min.", "Gaussian-process model of a hybrid's correction to the bands, 3 runs: 1 to 2 s each on 4 vCPUs (Intel Xeon), summing to 4 s.", "HSE06+SOC single point with band energies, 5 runs (34 atoms, 12 k-points, bands at 6 k-points, light settings): 4.3 to 6.3 min each on 32 vCPUs (Intel Xeon), summing to 26 min.", "r²SCAN+SOC single point with band energies, 2 runs (34 atoms, 24 k-points, bands at 69 k-points): 6.4 to 6.6 min each on 16 vCPUs (Intel Xeon).", "BoltzTraP2, band interpolation and Boltzmann transport, 3 runs (34 atoms, 44 bands): from 52 s (212 irreducible k-points) to 65 s (151 irreducible k-points) on 4 vCPUs (AMD EPYC), summing to 2.8 min.", "BoltzTraP2, band interpolation and search for valleys (34 atoms, 44 bands, 80 irreducible k-points): 3 s on 4 vCPUs (AMD EPYC).", "Together these used 19 vCPU-hours."]}}